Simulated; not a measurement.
{"formula": "WO3", "space_group": "Pbcn", "property": "point defect", "of": {"defect": "Cl on O's site", "site": ["O", "8d", 0.2181, 0.4948, 0.0122]}, "method": {"name": "r²SCAN supercell at one k-point, searched from several starting structures in PBEsol, relaxed in VASP, given its energies by single points in our DFT code, corrected for its size, and set against HSE06's band edges", "program": "VASP 6.6.1 for the supercells' structures, with our DFT code for their energies, our DFT code for the band edges and the permittivity, and pydefect 0.10.1 for the correction", "known_error": "Twenty donors' levels were 0.15 eV from measured ones on average, but the seven deeper than 0.1 eV were 0.4 off and the worst 1.4; formation energies were 0.5 eV off for Schottky and Frenkel pairs, nearly all in halides, and a like calculation of neutral oxygen vacancies was 0.8 eV off. All those tests but the oxygen vacancies' had VASP's energies for the supercells, and not our DFT code's. The cells weren't relaxed again in our DFT code, which would usually change the energies only slightly."}, "notes": ["Only the nearest neighbours are listed, so longer bonds may be left out. In such a compound of W, HSE06's gap may be too wide as well as too narrow, and the levels' depths err with it. The edges' error also passes into the formation energies of charged states, and of those with a shallow or localised carrier.", "The remaining notes are on the crystal's structure and ground state.", "A measured crystal that otherwise matches it is reported with a distortion to a lower symmetry, which the calculated one lacks.", "The gap in r²SCAN is typically 20 to 30% too narrow, by our tests."], "caution": "Some of these results are doubtful; see the notes after them.", "values": {"host_band_gap_eV": 2.88, "stable_charges": [1, 0], "further_charges_may_be_stable": true, "transition_levels": [{"charges": "+1/0", "above_valence_band_eV": 2.88, "below_conduction_band_eV": 0.0, "kind": "shallow donor"}], "formation_energy_with_fermi_level_at_valence_band_top_eV": {"+1": -1.86, "0": 1.02}, "formation_energy_with_fermi_level_in_mid_gap_eV": -0.42, "growth_for_these_energies": {"favours_the_defect": "most", "chemical_potentials_from_elements_at_0_K_eV": {"Cl": -1.2, "O": -2.29}, "in_equilibrium_with": ["Cl₂ gas at 1000 K and 1 bar", "solid W₉O₂₆ (structure by analogy)"]}}, "structure": {"cell": {"a": 7.338, "b": 7.769, "c": 7.58}, "sites": [["W", "8d", 0.2482, 0.2181, 0.0279], ["O", "8d", 0.0004, 0.2206, 0.9655], ["O", "8d", 0.2144, 0.2424, 0.2594], ["O", "8d", 0.2181, 0.4948, 0.0122]], "relaxed_in": "r²SCAN", "starting_structure": "a calculated one from the Materials Project"}, "ground_state": {"method": "r²SCAN", "program": "our DFT code", "energy_above_hull_meV_per_atom": 0, "magnetic_order": "none"}, "notes_on_the_results": {"notes": ["Charges from +1 to −1 were calculated, in a supercell of 64 atoms whose images lie 10.5 Å apart. There, at one mean-value k-point, away from Γ, VASP relaxed ten defect structures with PBEsol, and then, with r²SCAN, the best at each charge that the defect held. A relaxation stops, often at its first step in the second functional, once it is predicted to gain under 4 meV more in the first or 8 meV in the second, and that gain is counted. One that runs out of steps may have up to 50 meV left. The size correction (after Kumagai and Oba) uses a static permittivity of 11 to over 200 by axis. Of three sites it is on the one that is lowest at a charge of +1, by 0.23 and 0.61 eV in PBEsol. Its other charges were started only there, and on another site its levels may differ.", "Aligned by the mean electrostatic potential, HSE06's valence-band top lies 0.68 eV below r²SCAN's, and its conduction-band bottom 0.30 eV above r²SCAN's, whose gap is 1.90 eV with the supercell's settings. These values leave out spin–orbit coupling, which narrows the ground state's gap by 0.07 eV. Unless it is said below, a deep level stays put while those edges move, so its depth changes by that edge's shift.", "The formation energies and levels are from single points in our DFT code with r²SCAN, at the same k-point, on the structures that VASP relaxed: the perfect cell's and the defect's at a charge of +1. The elements' energies are our DFT code's too, as the chemical potentials are. The structures, the spins, the orbitals that decide which states count and the band masses are VASP's. So are r²SCAN's own gap and band edges above.", "The level (+1/0) is shallow: no deeper state of its electron was found by a search that began in PBEsol, and a hydrogen-like model with a calculated band mass of 0.42 free-electron masses binds it by under 0.01 eV.", "At a charge of +1, it has 2 W at 2.40 to 2.46 Å and 6 O at 2.75 to 2.91 Å, where O had 2 W at 1.76 to 2.16 Å and 5 O at 2.69 to 2.80 Å, and lies 0.7 Å off the site.", "At a charge of −1 the extra electrons spread widely from each of the search's usual starting structures that settled in PBEsol, whose conduction band lies too low. So four distorted starting structures were relaxed again at a k-point where that band lies 0.39 eV higher. None gave a settled structure with those electrons localised in the gap. A DX centre isn't ruled out.", "Cl₂ and O₂ are taken as no richer than at 1000 K and 1 bar, and all else is at 0 K. With the Fermi level less than 1.86 eV above the valence-band top its energy is below zero, so it would form until it had pushed the Fermi level back."]}, "run_times": {"this_property": ["Our DFT code, HSE06 single point (32 atoms, 3×3×3 k-mesh): 70 s on 16 vCPUs (AMD EPYC).", "Our DFT code, r²SCAN single point with band energies (32 atoms, 54 k-points, bands at 4 k-points): 9 s on 16 vCPUs (AMD EPYC).", "Our DFT code, r²SCAN DFPT Γ-point phonons, permittivity and Born charges with their ground state (32 atoms, 36 k-points, further k-points of its own for the field's response): 3.5 min on 16 vCPUs (AMD EPYC).", "Our DFT code, r²SCAN DFPT Γ-point phonons with their ground state (32 atoms, 128 k-points): 3.9 min on 16 vCPUs (AMD EPYC).", "pydefect, finite-size charge corrections, 11 runs: 2 to 4 s each on 4 vCPUs, summing to 27 s.", "Our DFT code, r²SCAN single point, 2 runs (64 atoms, 1 k-point): 28 s and 58 s (charged cell) on 4 vCPUs (Intel Xeon).", "Its runs, timed or not, include those on the perfect crystal, and any on an element, but not those behind its hull of competing phases."]}}